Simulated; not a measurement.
{"formula": "Ca2CuAuP2", "space_group": "P-6m2", "property": "Bader charges", "method": {"name": "r²SCAN, with Bader's analysis of the density", "program": "our DFT code", "known_error": "In our tests on over 100 crystals, our DFT code's and VASP's mean charges of an element differed by 0.01 e in the median, and by about 0.3 e at most, in perchlorates, where our DFT code's match a calculation with all the electrons."}, "notes": ["Sites are numbered by element in the order of the structure's list, and are given only where an element's atoms differ by 0.05 e or more.", "A Bader charge is not an oxidation state: in a salt it's usually smaller, and in an alloy it also counts how the atoms share the space.", "Our own script averages the atoms' charges, and gives any maximum of the density on a bond between two like atoms of a non-metal or metalloid to those atoms.", "Electrons between the atoms, as in an electride, count as an atom's unless the density has a maximum there.", "The values leave out spin–orbit coupling."], "structure": {"cell": {"a": 4.152, "c": 7.914}, "sites": [["Ca", "2g", 0, 0, 0.2454], ["Cu", "1c", "1/3", "2/3", 0], ["Au", "1f", "2/3", "1/3", 0.5], ["P", "1d", "1/3", "2/3", 0.5], ["P", "1e", "2/3", "1/3", 0]], "relaxed_in": "r²SCAN", "starting_structure": "a calculated one from the Open Quantum Materials Database"}, "values": {"mean_charges_e": {"Ca": 1.46, "Cu": -0.07, "Au": -0.69, "P": -1.08}, "charges_of_unlike_sites_e": {"P1": -0.77, "P2": -1.38}, "mean_basin_volumes_Å3": {"Ca": 13.3, "Cu": 17.2, "Au": 24.5, "P": 24.9}}, "ground_state": {"method": "r²SCAN", "program": "our DFT code", "energy_above_hull_meV_per_atom": 28, "magnetic_order": "none"}, "run_times": {"this_property": ["Our DFT code, r²SCAN single point with Bader charges (6 atoms, 1,008 k-points): 20 s on 4 vCPUs (AMD EPYC)."]}}